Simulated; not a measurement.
{"step": "MoO2Cl2* → MoOCl2* + O*", "covered_by": "CH3*, 10 in the cell, or 7.4 a nm²", "face": "Mo₃Si(110)", "about": "Part of a network of reactions for the thermal atomic layer deposition of Mo3Si on itself. The slab was cut from the crystal at rev-vdW-DF2's lattice (a = 4.891 Å), and is 6.7 Å thick, with its lowest 44% of atoms held and Si outermost. In rev-vdW-DF2 it had the lowest surface energy of 15 endings of 5 low-index faces that aren't polar, each in its smallest cell, at chemical potentials midway between those of the film's equilibria with its two neighbouring solids. In rev-vdW-DF2's tests of this slab with Cl, CO and an adatom, a finer k-mesh than the energies' moved an energy of adsorption by up to 0.008 eV (0.5%), a wider cell (where the site was the same) by 0.005 eV (0.3%), and more held layers by 0.05 eV (3.1%), where the percentages are of those energies' mean size.", "method": "Plane-wave PAW DFT in our DFT code. rev-vdW-DF2 made the structures and vibrations, from starts that learned potentials proposed, and r²SCAN+rVV10, optB88-vdW and RPBE are single points on those structures. optB88-vdW is close kin to rev-vdW-DF2, so their agreement shows little. RPBE has no dispersion, so it binds large fragments too weakly, to the slab and to each other. A star marks what is adsorbed. Energies are electronic, with no zero-point energy unless they say so. PET-MAD ran with D3 dispersion. The slab is Mo48Si24, with its lowest 32 atoms held, in a cell of 1.35 nm² by 22.5 Å, with a dipole correction. Its k-mesh is 2×2 shifted for structures and 3×3 shifted for energies, which are extrapolated from a Gaussian smearing of 0.2 eV. Each energy had a search for lower electronic states. rev-vdW-DF2's also tested for a magnet, and the other methods have spin only where it found one. In a bond or a structure the slab's atoms are marked (s) and the layer's (l), and z is from the slab's highest atom under the layer alone. Atoms count as bonded within 1.22 times the sum of their covalent radii plus 0.1 Å, and hollows of different stacking aren't told apart. Wavenumbers are with the slab held still, so by the reduced mass the stretch of a bond to one of its atoms is too low, by up to about half where that atom is much the lighter. The layer is held still too, so the stretch of a heavy atom's bond to one of its light atoms can be several times too low. The layer's copies are spectators, and whatever the equation names is added to them. Every structure has that same count, which stay whole on the slab but are arranged anew, and its energy is taken against the layer alone, as its own search arranged it, which needn't be the lowest way. What is added can squeeze the spectators into the rest of a small cell, which can cost more than on a wide face at this coverage. Only a metal atom that is added, bare or in a complex, may bond to spectators, and not if one of its ligands is their like. Any other bond to one counts as another species, and so as another step. Whether such a layer would form, or last at a process's temperature, isn't tested here. Each reactant and product is at its lowest found, in a cell of its own with the whole layer. But MoO2Cl2* was sought by landing the free molecule, so a lower form may lie behind a barrier. A path may pass through such a form, and the values still count from the given one.", "the_layer_alone_in_rev-vdW-DF2": {"copies_by_their_bonds": {"C to 1 Si": 8, "C to 1 Mo": 2}}, "search": "The learned potential PET-MAD began 18 scans and 40 guesses with the bonds half made, tried tops in 64 further arrangements of the spectators, and refined the lowest. Another search began from a low pose of MoO2Cl2* that DFT had relaxed. DFT tried only the lowest few paths, and a lower one may exist. Moves between sites, of the spectators too, are taken to be faster than the step.", "known_errors": ["Against 15 barriers of small molecules on Ru, Rh, Ir and NiAl, derived from measurements (three are those of functionals that match molecular beams, one of them RPBE), the mean absolute error was 0.41 eV (46% of the mean size) in rev-vdW-DF2, 0.50 (55%) in r²SCAN+rVV10, 0.35 (39%) in optB88-vdW and 0.16 (18%) in RPBE. On average rev-vdW-DF2 put the 7 from the gas 0.56 eV (77%) too low, the 5 splittings on the surface 0.29 eV (31%) too low and the 3 recombinations 0.28 eV (22%) too high. In rev-vdW-DF2, 29 differences between them of over 0.2 eV (0.87 on average) were 58% off, and 86% had the right sign. So rev-vdW-DF2 missed our pass mark (0.2 eV and 25%, with differences under 50% off and 85% right in sign). RPBE met it. Trends between faces are barely tested. No measured case had a halogen, a precursor or a large ligand, or was on Mo or a silicide.", "In all 26 whole reactions that were checked against tabulated enthalpies (of metal halides, carbonyls and RuO₄), all four methods put the way from the gaseous precursor to the film too far uphill, by a mean 1.6 to 1.9 eV a molecule (47% to 57% of the mean size). Their spread doesn't show this error, and how it's shared among the steps is unknown.", "That check is of clean faces. Among spectators only two values were checked, water's binding among O on Ru and CO's barrier to burning among O on Rh (with 0.44 of a layer, against the measured 0.5), and the mean absolute error was 0.18 eV (20% of the mean size) in rev-vdW-DF2, 0.33 (37%) in r²SCAN+rVV10, 0.18 (21%) in optB88-vdW and 0.27 (30%) in RPBE. These are too few for a pass.", "A lower arrangement may exist. A fragment that is no step's reactant has seldom had such a start.", "Of 161 random states and tops on covered faces, a search twice as long from another seed found one lower by over 0.1 eV for 29 (18%), by 1.12 eV at most, and only a higher one for 25. It found one for 1 of the 2 that had none.", "In 14 random cases with no spin in the narrower cells, VASP's r²SCAN+rVV10 gave the saddles' heights over their two ends within 0.008 eV of this program's on average (1.0% of their mean size), and 0.04 eV at worst."], "outcome": "On the lowest proposed path DFT found no saddle, and its start relaxed straight to the products. The top is no stationary point: DFT relaxed it with its reacting coordinates held where PET-MAD's path was highest, and with springs on any other bond within the adsorbate that was about to part.", "top_above_the_reactants_eV": {"covered": {"r²SCAN+rVV10": 0.78, "optB88-vdW": 0.81, "RPBE": 0.71}, "clean": {"rev-vdW-DF2": 0.72, "r²SCAN+rVV10": 0.72, "optB88-vdW": 0.7, "RPBE": 0.55}}, "top_above_the_free_molecule_eV": {"covered": {"r²SCAN+rVV10": -0.86, "optB88-vdW": -0.47, "RPBE": 2.4, "signs": "differ, but only by RPBE's"}, "clean": {"rev-vdW-DF2": -2.25, "r²SCAN+rVV10": -2.47, "optB88-vdW": -2.26, "RPBE": -0.42}}, "entrance": "PET-MAD pressed the molecule through the layer onto the slab and lifted it off in several ways, and DFT relaxed only the highest point of the lowest one or two, with the height of its centre held and springs that keep its bonds from stretching far, which can raise it. A point whose layer then moved by over 0.8 Å is passed over, so the easiest way in may be lower. It lay 5.0 Å from the slab, and at -0.32 eV against the free molecule in rev-vdW-DF2. So no clear barrier over the gas was seen, but the potential may hide one further in. The layer moved by up to 0.3 Å in that relaxation, so a point further in may lie higher.", "rates": {"about": "By transition-state theory, at kT/h over the highest in free energy of the top and the two sides, with no tunnelling, diffusion or count of equivalent paths. Where two fragments meet, a constant is per site, and is to be multiplied by both coverages. The adsorbate's atoms vibrate harmonically on a rigid slab, with imaginary modes and those under 50 cm⁻¹ raised to that, which understates the entropy of what is loosely bound. They leave out the layer's own vibrations and the entropy of its arrangements. The products apart have no energy here, so no rise to them is counted.", "°C": [200, 300, 400], "forward": {"rev-vdW-DF2_zero_point_change_to_the_top_eV": -0.01, "rev-vdW-DF2_prefactor_over_the_top_at_300_°C_per_s": "2.4e+12", "log10_rate_constant_per_s": {"rev-vdW-DF2": [4.6, 6.0, 6.9], "r²SCAN+rVV10": [4.2, 5.6, 6.6], "optB88-vdW": [3.9, 5.4, 6.4], "RPBE": [4.9, 6.2, 7.2], "range": [1.0, 0.8, 0.8], "range_without_RPBE": [0.7, 0.6, 0.5]}}, "from_the_gas": {"about": "Of an ideal gas that is trapped at every collision, and then either leaves or takes this step, on 15 sites a nm². It assumes a free way to where the path begins, which may be a ready hole in the layer, so the real chance may be orders of magnitude lower.", "collisions_per_site_and_s_at_10_Pa": [5700.0, 5200.0, 4800.0], "log10_chance_per_collision_if_the_way_in_is_free": {"rev-vdW-DF2": [-1.3, -2.0, -2.6], "r²SCAN+rVV10": [0.0, 0.0, -0.3], "optB88-vdW": [-1.8, -2.5, -2.9], "RPBE": [-32.3, -27.7, -24.4], "range": [32.3, 27.7, 24.1], "range_without_RPBE": [1.8, 2.5, 2.6]}}}, "in_rev-vdW-DF2": {"apart": {"MoO2Cl2*": "Mo to 3 Mo and 3 Si; Cl to 1 Si; O to 2 Mo and 1 Si (×2)"}, "along_the_path": {"top": {"eV_against_the_top_on_the_structures_mesh": 0.0, "parting_Mo1–O5_Å": 2.12, "bonded": "Mo to 4 Mo and 2 Si; Cl to 1 Mo; O to 1 Mo and 1 Si; O to 2 Mo and 1 Si"}, "after": {"eV_against_the_top_on_the_structures_mesh": -0.69, "parting_Mo1–O5_Å": 3.33, "bonded": "Mo to 3 Mo and 2 Si; Cl to 1 Mo; O to 1 Mo and 1 Si; O to 2 Mo and 1 Si"}}, "at_the_top": {"bonds_to_the_slab_Å": {"Mo1–Si(s)": [2.42, 2.58], "Mo1–Mo(s)": [2.6, 2.87, 3.02, 3.26], "Cl3–Mo(s)": [2.48], "O4–Si(s)": [1.71], "O4–Mo(s)": [2.02], "O5–Si(s)": [1.78], "O5–Mo(s)": [2.14, 2.16]}, "own_bonds_Å": {"Mo1–Cl2": 2.39, "Mo1–Cl3": 2.51, "Mo1–O4": 2.47, "Mo1–O5": 2.12}, "bader_charge_e": -2.9, "bader_charges_e": {"Mo1": 0.88, "Cl2": -0.56, "Cl3": -0.56, "O4": -1.31, "O5": -1.35}, "work_function_eV": {"the_layer_alone": 4.2, "with_it": 4.63}, "wavenumbers_cm-1": "86i 85 110 124 157 160 197 226 266 304 358 418 489 559 568", "to_the_nearest_spectators_Å": ["O5–C(l) 2.74", "O4–C(l) 2.78", "Cl3–H(l) 2.89"], "structure_Å": "Mo1 0.00 0.00 0.73; Cl2 -0.01 -0.57 3.06; Cl3 -0.38 2.29 1.68; O4 -1.89 -1.60 0.79; O5 0.97 -1.82 0.26; Mo(s) -0.46 0.44 -1.79; Mo(s) 1.61 -0.99 -1.63; Mo(s) -0.05 2.93 -0.69; Mo(s) -0.84 -2.29 -0.79; Si(s) 1.96 1.19 -0.04; Si(s) -2.47 -0.19 0.02; Si(s) 1.47 -3.52 0.42; C(l) 1.54 -3.53 2.32; C(l) -4.24 -2.86 1.59; H(l) 0.15 5.11 2.05"}}, "notes": ["In RPBE the reactant lies above the free molecule at this structure, so barriers and rates from that state mean little there."], "doubts": ["Some of these results are doubtful; see the notes after them."], "notes_on_the_results": {"doubts": ["MoO2Cl2*, with the layer, moves an atom of the slab by about 0.93 Å, so it doesn't simply lie on the face as that was cut.", "On PET-MAD 12 of 112 starts of MoO2Cl2* on the clean face broke up, so it may split as it lands. Its state is only the lowest that stayed whole."]}, "run_times": ["a search for a fragment's layers with the learned potential PET-MAD (168 atoms): 8,028 s on 16 vCPUs (AMD EPYC).", "anneals by molecular dynamics, and relaxations with a learned potential, and not DFT (112 atoms): 88 s on one shared H100.", "relaxations with a learned potential, and not DFT (112 atoms): 1 s on one shared H100.", "rev-vdW-DF2 relaxation of a slab in our DFT code, 5 runs (112 atoms): 105 to 276 s each on 16 vCPUs (AMD EPYC, Intel Xeon).", "rev-vdW-DF2 single point on a slab in our DFT code, with a search for lower electronic states, 3 runs (112 to 117 atoms): 39 to 427 s each on 16 vCPUs (AMD EPYC, Intel Xeon).", "a search for a fragment's poses with the learned potential PET-MAD (77 atoms): 791 s on 16 vCPUs (AMD EPYC).", "a search for a step's saddles with the learned potential PET-MAD, 3 runs (77 to 117 atoms): 1,021 to 3,114 s each on 16 vCPUs (AMD EPYC, Intel Xeon).", "a search for a fragment's poses among spectators with the learned potential PET-MAD (117 atoms): 1,104 s on 16 vCPUs (AMD EPYC).", "rev-vdW-DF2 search for a saddle and its ends in our DFT code, with the learned potential PET-MAD choosing the steps, 2 runs (117 atoms): 1,043 to 2,118 s each on 16 vCPUs (AMD EPYC, Intel Xeon).", "r²SCAN+rVV10 single point on a slab in our DFT code, with a search for lower electronic states, 2 runs (112 to 117 atoms): 177 to 415 s each on 16 vCPUs (AMD EPYC, Intel Xeon).", "optB88-vdW single point on a slab in our DFT code, with a search for lower electronic states, 2 runs (112 to 117 atoms): 73 to 81 s each on 16 vCPUs (AMD EPYC, Intel Xeon).", "RPBE single point on a slab in our DFT code, with a search for lower electronic states, 2 runs (112 to 117 atoms): 65 to 133 s each on 16 vCPUs (AMD EPYC, Intel Xeon).", "rev-vdW-DF2 force constants of an adsorbate by finite differences in our DFT code (117 atoms): 706 s on 16 vCPUs (Intel Xeon)."]}